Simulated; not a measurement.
{"series": "Ru(acac)* + O* → Ru* + CH3C(O)2CHC(CH3)O* (acac is acetylacetonate, C5H7O2), on the clean faces of conductors", "what_changes": "the face", "about": "These values are gathered from the members' own records, and the series may have further members that aren't given here. A pair of members is compared in the methods that have both. The methods disagree on it if two put it in opposite orders, each by more than any stated margin, and it's otherwise too close to tell if one is within that margin. Signs are counted likewise. A percentage is null where the mean size is within the margin. Agreement between methods doesn't show that they're right.", "quantities": [{"quantity": "the reaction's energy, in eV", "methods_and_checks": ["Plane-wave PAW DFT. rev-vdW-DF2 made the structures and vibrations, from starts that learned potentials proposed, and r²SCAN+rVV10, optB88-vdW and RPBE are single points on those structures. optB88-vdW is close kin to rev-vdW-DF2, so their agreement shows little, and RPBE has no dispersion, so it binds large fragments too weakly. A star marks what is adsorbed. Each fragment is alone in its cell on a clean face, where a film that grows is crowded and rough. Energies are electronic, with no zero-point energy unless they say so. Against 9 binding energies of H, O and small molecules on Ru, Rh and Ir, derived from measurements, the mean absolute error was 0.33 eV (29% of the mean size) in rev-vdW-DF2, 0.49 (43%) in r²SCAN+rVV10, 0.33 (29%) in optB88-vdW and 0.29 (25%) in RPBE. In rev-vdW-DF2, all of them were too strong. RPBE's error is mostly that of NH₃ and two alkanes, which it binds too weakly or not at all. In rev-vdW-DF2, 7 differences between them of over 0.2 eV (0.61 on average) were 25% off, and 100% had the right sign. So rev-vdW-DF2 missed our pass mark (0.2 eV and 25%, with differences under 50% off and 85% right in sign). Trends between faces are barely tested. No measured case had a halogen, a precursor or a large ligand, or was on Mo or a compound. In all 26 whole reactions that were checked against tabulated enthalpies (of metal halides, carbonyls and RuO₄), all four methods put the way from the gaseous precursor to the film too far uphill, by a mean 1.6 to 1.9 eV a molecule (47% to 57% of the mean size). Their spread doesn't show this error, and how it's shared among the steps is unknown."], "members": [{"member": "Ru(0001)", "rev-vdW-DF2": 0.95, "r²SCAN+rVV10": 0.94, "optB88-vdW": 1.08, "RPBE": 1.66}, {"member": "Ru(10-11)", "rev-vdW-DF2": 0.73, "r²SCAN+rVV10": 0.75, "optB88-vdW": 0.75, "RPBE": 0.82}, {"member": "Ru(10-15)", "rev-vdW-DF2": 0.81, "r²SCAN+rVV10": 0.76, "optB88-vdW": 0.88, "RPBE": 1.33}], "agreement": {"margin": 0.05, "all methods but RPBE": {"on_each_member's_sign": {"agree": 3, "disagree": 0}, "on_each_pair's_order": {"agree": 2, "disagree": 0, "too_close_to_tell": 1}}, "all methods": {"on_each_member's_sign": {"agree": 3, "disagree": 0}, "on_each_pair's_order": {"agree": 2, "disagree": 0, "too_close_to_tell": 1}}, "r²SCAN+rVV10 against rev-vdW-DF2": {"on_each_member's_sign": {"agree": 3, "disagree": 0}, "on_each_pair's_order": {"agree": 2, "disagree": 0, "too_close_to_tell": 1}, "mean_difference": -0.0133, "mean_absolute_difference_as_percent_of_the_mean_size": 3.2, "mean_absolute_difference_in_changes_between_members_as_percent_of_their_mean_size": 31.8}, "optB88-vdW against rev-vdW-DF2": {"on_each_member's_sign": {"agree": 3, "disagree": 0}, "on_each_pair's_order": {"agree": 3, "disagree": 0}, "mean_difference": 0.0733, "mean_absolute_difference_as_percent_of_the_mean_size": 8.8, "mean_absolute_difference_in_changes_between_members_as_percent_of_their_mean_size": 50.0}, "RPBE against rev-vdW-DF2": {"on_each_member's_sign": {"agree": 3, "disagree": 0}, "on_each_pair's_order": {"agree": 3, "disagree": 0}, "mean_difference": 0.44, "mean_absolute_difference_as_percent_of_the_mean_size": 53.0, "mean_absolute_difference_in_changes_between_members_as_percent_of_their_mean_size": 281.8}}}, {"quantity": "the barrier, as the rise from the reactants to the highest of them, the top and the products, in eV", "methods_and_checks": ["Plane-wave PAW DFT. rev-vdW-DF2 made the structures and vibrations, from starts that learned potentials proposed, and r²SCAN+rVV10, optB88-vdW and RPBE are single points on those structures. optB88-vdW is close kin to rev-vdW-DF2, so their agreement shows little, and RPBE has no dispersion, so it binds large fragments too weakly. A star marks what is adsorbed. Each fragment is alone in its cell on a clean face, where a film that grows is crowded and rough. Energies are electronic, with no zero-point energy unless they say so. Against 15 barriers of small molecules on Ru, Rh, Ir and NiAl, derived from measurements (three are those of functionals that match molecular beams, one of them RPBE), the mean absolute error was 0.41 eV (46% of the mean size) in rev-vdW-DF2, 0.50 (55%) in r²SCAN+rVV10, 0.35 (39%) in optB88-vdW and 0.16 (18%) in RPBE. On average rev-vdW-DF2 put the 7 from the gas 0.56 eV (77%) too low, the 5 splittings on the surface 0.29 eV (31%) too low and the 3 recombinations 0.28 eV (22%) too high. In rev-vdW-DF2, 29 differences between them of over 0.2 eV (0.87 on average) were 58% off, and 86% had the right sign. So rev-vdW-DF2 missed our pass mark (0.2 eV and 25%, with differences under 50% off and 85% right in sign). RPBE met it. Trends between faces are barely tested. No measured case had a halogen, a precursor or a large ligand, or was on Mo or a silicide. In all 26 whole reactions that were checked against tabulated enthalpies (of metal halides, carbonyls and RuO₄), all four methods put the way from the gaseous precursor to the film too far uphill, by a mean 1.6 to 1.9 eV a molecule (47% to 57% of the mean size). Their spread doesn't show this error, and how it's shared among the steps is unknown."], "members": [{"member": "Ru(0001)", "rev-vdW-DF2": 1.67, "r²SCAN+rVV10": 1.74, "optB88-vdW": 1.77, "RPBE": 2.29}, {"member": "Ru(10-11)", "note": "The saddle's mode hardly changes the reacting Ru–O or C–O distance, so it's mainly another motion, such as a turn, a slide or an approach to the slab. ", "rev-vdW-DF2": 2.01, "r²SCAN+rVV10": 2.1, "optB88-vdW": 1.95, "RPBE": 1.98}, {"member": "Ru(10-15)", "r²SCAN+rVV10": 2.77, "optB88-vdW": 2.36, "RPBE": 2.36}]}]}